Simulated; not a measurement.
{"formula": "TiN", "space_group": "Fm-3m", "property": "lattice thermal conductivity", "of": {"temperature_K": 600}, "method": {"name": "the phonons' Boltzmann equation with three-phonon, four-phonon and isotope scattering but none by electrons, and wave-like tunnelling between branches, on forces from r²SCAN", "program": "The DFT code, phono3py 4.13 and FourPhonon 1.3, with our own scripts for the force constants", "known_error": "In our test on six metals, against the lattice's part in published calculations that have the electrons' scattering, three came within 15% and three were about 2 to 4 times too high, and four carbides and nitrides that we checked for their high values were 4 to 9 times too high."}, "notes": ["The conductivity is a mean over directions, for the perfect lattice as it is at 0 K, whether or not that survives to this temperature.", "The force constants were fitted to the forces in 72 randomly displaced supercells, without the long-range forces of Born charges, which need a gap.", "In r²SCAN the crystal has no gap, or one of under 0.1 eV. Heat that electrons carry, which is most of a good metal's, is left out, and so is their scattering of phonons. In our test, InAs, InSb and black phosphorus, whose calculated gaps are under 0.1 eV, came within 13% of their measured conductivities. Cu, TiC and θ-TaN came within 15% of the lattice's part in published calculations that have that scattering, but W was 4 times as high. Al was about 2 to 3.5 times as high as published even without it.", "The strongest bonds set the cubic forces' share, which says little of a loosely held atom.", "The carriers' medians are weighted by the heat that each mode carries, and that of the free path needn't be the product of the other two. These medians follow whichever modes still carry the heat, so more scattering can raise them.", "Branches are counted from the lowest at each wavevector.", "The phonons' mesh has 9,261 wavevectors, and a listed mode's share of the heat is that of all its equivalent wavevectors together. The modes nearest Γ also stand for the longer waves that the mesh misses, so their shares, and those of the lowest frequencies, depend on the mesh. The four-phonon rates are sampled at random, so the lifetime and share of a mode that is scattered mostly that way can be far off.", "Tunnelling between branches is in the conductivity, and is left out of the shares of the heat and of the medians. Tunnelling isn't calculated again for any figure in grains, with one isotope or without four-phonon scattering.", "The grains' walls are taken to scatter every phonon.", "The heat capacity and the diffusivity too are the vibrations' alone.", "The supercells' electrons are smeared by 0.2 eV, which weakens any anomaly that comes from the Fermi surface.", "Wavevectors q are in the reciprocal axes of the conventional cell."], "caution": "Some of these results are doubtful; see the notes after them.", "structure": {"cell": {"a": 4.232}, "sites": [["Ti", "4a", 0, 0, 0], ["N", "4b", 0.5, 0.5, 0.5]], "relaxed_in": "r²SCAN", "starting_structure": "a measured one from the Crystallography Open Database"}, "values": {"conductivity_W_per_m_K": 37, "isotopically_pure_conductivity_W_per_m_K": 42, "conductivity_in_100_nm_grains_W_per_m_K": 19, "lattice_thermal_diffusivity_mm2_per_s": 9.3, "isochoric_heat_capacity_MJ_per_m3_K": 4.02, "heat_carriers": {"median_free_path_nm": 100, "median_speed_km_per_s": 4.8, "median_lifetime_ps": 20, "percent_of_heat_capacity_that_carries_half_the_heat": 1.3}, "frequency_below_which_heat_is_carried_cm-1": {"50%": 165, "90%": 215}, "percent_of_heat_by_frequency_cm-1": {"0 to 75": 13, "75 to 100": 3, "100 to 125": 6, "125 to 150": 13, "150 to 175": 23, "175 to 200": 20, "200 to 225": 17, "225 to 250": 3, "over 250": 3}, "percent_of_heat_by_branch": {"1": 31, "2": 37, "3": 31, "4": 0, "5": 0, "6": 0}, "modes_that_carry_the_most_heat": [{"branch": 3, "at": "q = (1/21, 1/21, 1/21)", "equivalent_wavevectors": 8, "frequency_cm-1": 59, "speed_km_per_s": 9.1, "lifetime_ps": 82, "percent_of_heat": 6.3}, {"branch": 3, "at": "q = (1/7, 1/7, 1/21)", "equivalent_wavevectors": 24, "frequency_cm-1": 151, "speed_km_per_s": 9.1, "lifetime_ps": 26, "percent_of_heat": 3.8}, {"branch": 3, "at": "q = (4/21, 2/21, 2/21)", "equivalent_wavevectors": 24, "frequency_cm-1": 169, "speed_km_per_s": 8.8, "lifetime_ps": 22, "percent_of_heat": 3.0}, {"branch": 3, "at": "q = (5/21, 1/7, 1/21)", "equivalent_wavevectors": 48, "frequency_cm-1": 200, "speed_km_per_s": 8.0, "lifetime_ps": 12, "percent_of_heat": 2.6}, {"branch": 2, "at": "q = (1/3, 5/21, 1/21)", "equivalent_wavevectors": 48, "frequency_cm-1": 175, "speed_km_per_s": 4.6, "lifetime_ps": 33, "percent_of_heat": 2.4}, {"branch": 3, "at": "q = (4/21, 2/21, 0)", "equivalent_wavevectors": 24, "frequency_cm-1": 155, "speed_km_per_s": 8.6, "lifetime_ps": 18, "percent_of_heat": 2.3}, {"branch": 1, "at": "q = (1/3, 1/7, 1/21)", "equivalent_wavevectors": 48, "frequency_cm-1": 156, "speed_km_per_s": 4.7, "lifetime_ps": 29, "percent_of_heat": 2.1}, {"branch": 1, "at": "q = (2/7, 2/21, 0)", "equivalent_wavevectors": 24, "frequency_cm-1": 130, "speed_km_per_s": 5.0, "lifetime_ps": 47, "percent_of_heat": 2.0}], "heat_capacity_weighted_anharmonic_linewidth_percent_of_frequency": 3.0, "cubic_forces_at_classical_thermal_displacements_percent_of_harmonic": 18, "four_phonon_percent_of_heat_carrying_phonons_scattering": 38, "tunnelling_percent_of_conductivity": 1}, "ground_state": {"method": "r²SCAN", "program": "dft", "energy_above_hull_meV_per_atom": 0, "magnetic_order": "none"}, "notes_on_the_results": {"notes": ["Its phonons live so long that scattering by electrons, which is left out, may well dominate. So the conductivity may be several times too high, and fall too fast with temperature.", "The conductivity would be 93% higher without four-phonon scattering, and unchanged in the relaxation-time approximation. The rise without four-phonon scattering is more than those collisions' share suggests, partly since it rests on modes with little other scattering, which are sampled coarsely.", "Our own correction for the longest sound waves, which phono3py's mesh samples poorly, gives 5% of the conductivity.", "A separate calculation of its harmonic spectrum, by frozen waves, found no imaginary mode at its own wavevectors."]}, "run_times": {"this_property": ["Drawing of randomly displaced supercells: 1 s on 4 vCPUs (AMD EPYC).", "r²SCAN single point, 58 runs: from 8 s (30 atoms, 50 k-points) to 39 s (30 atoms, 140 k-points) on 16 vCPUs, summing to 18 min.", "r²SCAN single point, 18 runs: from 30 s (18 atoms, 90 k-points) to 49 s (20 atoms, 80 k-points) on 4 vCPUs, summing to 12 min.", "phono3py and FourPhonon, phonon Boltzmann transport with three-phonon scattering and randomly sampled four-phonon processes, after a fit of force constants to given forces (2 atoms, 9,261 three-phonon q-points): 1.9 min on 16 vCPUs (AMD EPYC).", "Together these used 6.1 vCPU-hours."]}}